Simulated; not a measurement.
{"material": "amorphous Sb₃₄As₂₂Se₄₄", "nominal_atomic_percent": {"As": 22.0, "Sb": 34.0, "Se": 44.0}, "how_its_cells_were_made": "A learned potential (a NEP) cooled 6 melts of about 100 atoms (starting temperature 1200 K) at 0.7 K/ps, under 0.3 GPa, and another, PET-MAD, annealed them. VASP, in r²SCAN+rVV10 without spin, then relaxed each glass's atoms and volume at 0 K. The melts were cooled under a load, which was chosen to bring six trial glasses near their measured densities. So fast a quench leaves more disorder than a real glass has, and the composition may really crystallise or unmix.", "cell": "Number 3 of 6. One cell's values scatter about the glass's.", "atoms_in_the_cell": {"As": 22, "Sb": 34, "Se": 44}, "structure": {"method": "A learned potential's quench, last relaxed in r²SCAN+rVV10 by our DFT code.", "cubic_cell_side_angstrom": 14.399, "positions_angstrom": {"As": [[6.29, 12.94, 0.65], [4.9, 5.01, 9.76], [9.01, 7.96, 13.05], [9.41, 6.97, 9.97], [6.6, 1.63, 6.79], [7.33, 12.14, 12.98], [1.39, 1.95, 13.28], [8.05, 2.34, 8.68], [1.36, 9.58, 2.15], [4.19, 6.53, 7.99], [9.96, 3.43, 7.56], [13.88, 1.4, 11.75], [14.22, 8.77, 0.4], [3.16, 2.69, 11.78], [12.9, 10.83, 0.5], [10.62, 9.87, 13.28], [10.72, 6.47, 14.04], [0.74, 4.2, 14.14], [9.25, 11.56, 0.03], [11.85, 6.49, 9.97], [6.16, 8.03, 8.17], [8.88, 5.22, 0.81]], "Sb": [[3.59, 11.38, 4.58], [3.01, 0.65, 10.04], [10.55, 9.26, 6.57], [4.37, 5.84, 13.46], [13.75, 11.53, 12.46], [1.98, 7.7, 9.18], [8.74, 5.82, 7.63], [10.81, 4.72, 3.8], [12.75, 7.11, 1.97], [1.01, 1.32, 4.88], [13.56, 11.84, 7.29], [6.75, 2.51, 11.55], [11.49, 10.55, 10.87], [11.56, 4.76, 12.09], [13.93, 0.97, 1.37], [11.23, 12.28, 3.74], [7.94, 9.27, 0.79], [6.04, 6.88, 11.35], [1.06, 4.14, 7.69], [12.05, 13.87, 12.6], [3.99, 13.97, 14.1], [9.08, 0.03, 9.67], [4.76, 10.22, 8.92], [3.93, 9.4, 0.52], [0.22, 9.11, 4.64], [7.57, 0.91, 0.89], [3.88, 4.69, 5.88], [0.87, 12.11, 1.37], [5.9, 13.65, 7.84], [12.59, 1.71, 7.41], [2.64, 6.43, 2.39], [7.59, 12.73, 4.25], [5.94, 3.94, 2.55], [5.95, 7.95, 3.98]], "Se": [[0.29, 11.72, 4.94], [5.55, 10.41, 3.02], [5.66, 7.04, 1.0], [4.34, 13.62, 5.76], [11.29, 12.66, 6.37], [3.45, 7.52, 4.66], [9.24, 9.14, 8.9], [14.1, 5.41, 12.34], [0.3, 6.1, 3.44], [8.01, 12.56, 6.86], [0.53, 0.35, 7.21], [0.49, 6.58, 7.23], [6.24, 9.91, 13.25], [3.31, 3.86, 2.78], [12.18, 9.02, 3.72], [4.66, 13.71, 11.57], [6.49, 9.28, 6.13], [4.46, 2.56, 7.41], [9.06, 6.46, 2.92], [2.61, 4.8, 10.62], [2.58, 11.67, 13.75], [6.09, 1.37, 3.02], [2.49, 9.79, 7.69], [0.7, 14.03, 10.72], [12.96, 9.29, 7.55], [5.76, 2.33, 14.02], [8.89, 1.12, 12.09], [14.14, 3.53, 5.5], [12.76, 8.32, 11.26], [13.12, 0.7, 3.79], [11.73, 14.26, 0.73], [13.12, 3.46, 0.8], [9.56, 14.3, 3.6], [13.47, 3.39, 9.18], [7.88, 4.79, 11.92], [2.99, 13.19, 2.89], [11.66, 0.16, 9.44], [10.82, 6.63, 6.32], [3.94, 8.99, 10.99], [9.13, 10.68, 3.76], [6.31, 4.9, 5.04], [9.42, 3.04, 5.25], [2.54, 7.65, 13.42], [9.92, 3.24, 1.76]]}}, "density": {"method": "The volume that VASP's r²SCAN+rVV10 gave after the learned potential's quench.", "known_error": "It was about 4% under the measured density in 32 chalcogenide glasses and films.", "g_per_cm3": 5.15}, "thermal_conductivity": {"method": "Calculated by the harmonic theory of Allen and Feldman, in r²SCAN+rVV10 without spin, by our plane-wave PAW DFT code. That relaxed the cell's atoms again at its volume, to 0.003 eV/Å, and found its force constants by perturbation theory, at 300 eV and Γ. They were interpolated to 4×4×4 wavevectors, with the long-ranged forces of the Born charges. A mode's diffusivity sums its couplings to the others by the heat flux, and we gave that sum's delta function a Gaussian's standard deviation of 0.34 meV, which is four spacings of the lower half of the modes. The modes have Bose–Einstein statistics, and the structure is frozen at every temperature. Anharmonicity, the long free paths of sound waves, any electrons' heat and a film's interfaces are left out.", "known_error": "It usually reads low, and it failed its check on changes. For about 35 chalcogenide glasses and films at room temperature, it gave a median of about 0.75 of the measured value, and 0.6 to 1.15 for eight in ten. Most bulk selenides read about 0.7, as did Ge₂Sb₂Te₅, the best-measured film, while one laboratory's films and two Te-rich glasses mostly read high. It followed the changes among bulk Ge–Ga–Se glasses, but among like tellurides it did worse than assuming none. Other temperatures are unchecked, and many such glasses soften or crystallise below 600 K.", "at_300_k_w_per_m_k": 0.16, "along_x_y_and_z_at_300_k_w_per_m_k": [0.144, 0.163, 0.173], "by_temperature_w_per_m_k": {"100 K": 0.145, "150 K": 0.154, "200 K": 0.157, "250 K": 0.159, "300 K": 0.16, "400 K": 0.161, "500 K": 0.162, "600 K": 0.162}}, "dielectric_response": {"method": "Perturbation theory in r²SCAN+rVV10 by our DFT code, on one shifted k-point, with the ions' part from the harmonic modes at Γ. One soft mode can dominate that part in a cell.", "known_error": "These weren't checked against measurements, and defect levels in a quenched cell's gap can inflate them. In 99 chalcogenide cells the electronic constant was a median 6% above that of a method in VASP, and the static one 9%. In this cell, the program warned that the k-points may be too few for this response.", "electronic_dielectric_constant": 12.6, "static_dielectric_constant": 22.5, "mean_born_charges_e": {"As": 0.04, "Sb": 2.5, "Se": -1.95}}, "run_times": ["r²SCAN+rVV10 relaxation, perturbation theory with a field and Allen–Feldman sums in our DFT code (100 atoms): 1,095 s on 16 vCPUs (AMD EPYC)."]}